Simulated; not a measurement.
{"formula": "YNi4Pt", "space_group": "Cmmm", "property": "relaxed structure and formation energy", "method": {"name": "r²SCAN", "program": "dft", "known_error": "On magnetic metals in our tests, it missed measured formation enthalpies by 0.08 eV per atom and volumes by 2% on average. Its competing phases and elements may have used any of our builds. Put on one zero, their energies agreed within 0.13 meV per atom in nine of ten, but about one magnetic run in fifty ended in another state."}, "notes": ["A learned potential took the relaxation's first steps, and DFT finished it. No distortion of lower symmetry was looked for, except any that an order of spins or orbitals brings, so the crystal may be unstable against one.", "The values with spin–orbit coupling rest on a further run, with no atom moved and the spins started along c. All the others leave it out.", "The hull is built from a list of measured and predicted phases of these elements, in the same method. Most of those were relaxed by a learned potential and then loosely by DFT, which in a few left the potential's cell as it was.", "In our tests the cohesive energies of 22 transition metals missed by 0.4 eV per atom on average, and a compound carries its elements' errors in proportion.", "The states at the Fermi level are averaged over about 0.1 eV.", "A label such as Ni1 counts that element's sites, in the structure's order.", "The formation energy is relative to hcp Y (ferromagnetic in r²SCAN, unlike the real metal; the moments lower that metal by about 40 meV per Y atom), ferromagnetic fcc Ni and fcc Pt.", "Our list of phases has no other structure of this formula, so none was compared.", "r²SCAN can give a metal moments that are too large, or that the real one lacks, and can choose the wrong order."], "structure": {"cell": {"a": 4.778, "b": 8.945, "c": 3.974}, "sites": [["Y", "2a", 0, 0, 0], ["Ni", "4f", 0.25, 0.25, 0.5], ["Ni", "4i", 0, 0.3172, 0], ["Pt", "2c", 0.5, 0, 0.5]], "relaxed_in": "r²SCAN", "before_relaxation": {"source": "a guess, made by putting other elements into another crystal's structure, and relaxing or resizing it with learned potentials", "space_group": "Cmmm", "cell": {"a": 4.798, "b": 8.926, "c": 3.962}, "sites": [["Y", "2a", 0, 0, 0], ["Ni", "4f", 0.25, 0.25, 0.5], ["Ni", "4i", 0, 0.3177, 0], ["Pt", "2c", 0.5, 0, 0.5]]}}, "values": {"formation_energy_eV_per_atom": -0.471, "energy_above_hull_meV_per_atom": 0, "cohesive_energy_eV_per_atom": 5.21, "band_gap_eV": 0.0, "states_at_fermi_level_per_eV_per_atom": 0.7, "unenhanced_sommerfeld_coefficient_mJ_per_K2_per_mol_of_atoms": 1.65, "density_g_per_cm3": 10.14, "volume_Å3_per_atom": 14.15, "magnetic_order": "ferromagnetic", "kind_of_order_is_decided_in_this_method": true, "net_moment_μB_per_formula_unit": 1.85, "formation_energy_with_spin_orbit_eV_per_atom": -0.468, "band_gap_with_spin_orbit_eV": 0.0, "states_at_fermi_level_with_spin_orbit_per_eV_per_atom": 0.7, "dimensions_of_bonding": 3, "is_polar": false, "nearest_neighbours_Å": {"Ni–Ni": 2.39, "Ni–Pt": 2.54, "Y–Ni": 2.84}, "neighbours": {"Y": "14 Ni (2 at 2.84, 4 at 2.89 and 8 at 3.22 Å) and 4 Pt at 3.11 Å", "Ni1": "6 Ni (2 at 2.39 and 4 at 2.40 Å), 2 Pt at 2.54 Å and 4 Y at 3.22 Å [icosahedron]", "Ni2": "6 Ni (4 at 2.40 and 2 at 2.67 Å), 2 Pt at 2.57 Å and 3 Y (1 at 2.84 and 2 at 2.89 Å)", "Pt": "8 Ni (4 at 2.54 and 4 at 2.57 Å) and 4 Y at 3.11 Å [distorted icosahedron]"}, "shortest_distances_of_other_pairs_Å": {"Y–Y": 3.97, "Pt–Pt": 3.97}, "lowest_mixture_of_other_formulas": [{"formula": "Ni", "share_of_atoms": 0.458}, {"formula": "Y3Pt4", "space_group": "R-3", "share_of_atoms": 0.292, "formation_energy_eV_per_atom": -1.296, "structure_is_by_analogy": true}, {"formula": "YNi5", "space_group": "P6/mmm", "share_of_atoms": 0.25, "formation_energy_eV_per_atom": -0.292, "structure_is_from": "the Materials Project"}], "energy_above_that_mixture_meV_per_atom": -20}, "notes_on_the_results": {"notes": ["The relaxed crystal is itself among the listed phases, one built by analogy with a form of LaNi₄Pt."]}, "run_times": {"relaxation_and_ground_state": ["The learned potential PET-OMat, first guess at the structure, which DFT may not use (6 atoms): 11 s on 4 vCPUs (AMD EPYC).", "r²SCAN single point, 6 runs (6 atoms): from 10 s (504 k-points, light settings) to 26 s (1,008 k-points, spin-polarised) on 4 vCPUs (AMD EPYC), summing to 95 s.", "r²SCAN relaxation (6 atoms, 504 k-points, spin-polarised, 5 steps): 16 s on 16 vCPUs (AMD EPYC).", "r²SCAN single point, 3 runs (6 atoms, 504 k-points, spin-polarised, light settings): 38 s to 5.0 min each on 4 vCPUs (AMD EPYC), summing to 6.5 min.", "r²SCAN single point, 12 runs (12 atoms, spin-polarised): from 17 s (252 k-points, light settings) to 3.6 min (288 k-points, light settings) on 16 vCPUs (AMD EPYC), summing to 13 min.", "r²SCAN relaxation (12 atoms, 504 k-points, spin-polarised, 6 steps): 2.8 min on 16 vCPUs (AMD EPYC).", "r²SCAN single point with band energies (6 atoms, 1,008 k-points, bands at 393 k-points, spin-polarised): 23 s on 16 vCPUs (AMD EPYC).", "r²SCAN single point with density of states (6 atoms, 256 k-points, 2,048-point k-mesh for the density of states, spin-polarised): 12 s on 16 vCPUs (AMD EPYC).", "r²SCAN+SOC single point with density of states (6 atoms, 256 k-points, 2,048-point k-mesh for the density of states): 75 s on 16 vCPUs (AMD EPYC).", "Together these used 5.5 vCPU-hours."]}}